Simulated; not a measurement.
{"formula": "Fr3Sn2Br9", "space_group": "P-3m1", "property": "Mössbauer parameters", "of": {"nucleus": "119Sn"}, "method": {"name": "r²SCAN+rVV10", "program": "dft", "known_error": "These runs use's own PAW data, which differ from the ground state's."}, "notes": ["The parameters are for atoms at rest. Velocities are for the γ ray of 23.87 keV. The splitting has the sign of eQVzz, for the excited level's tabulated quadrupole moment Q of −132 mb (Stone, IAEA, INDC(NDS)-0833, 2021).", "The isomer shift is against CaSnO₃ or SnO₂, from the density at the nucleus by a straight line that is fitted to the measured shifts of 27 sites. How well it ranks similar crystals hasn't been tested.", "Spin–orbit coupling is left out, which can move the gradients at and beside Sn. In our tests it moved some heavy elements' by next to nothing, and Bi's in Bi₂Se₃ by over half.", "The remaining notes are on the crystal's structure and ground state.", "Nearly all the compounds of Fr from which the hull is built are copies of like elements' compounds, so a missing competing phase is likelier than usual."], "caution": "The crystal's structure or ground state is in some doubt; see the notes after the results.", "values": {"sites": {"Sn": {"isomer_shift_mm_per_s": 2.47, "quadrupole_splitting_mm_per_s": 0.28, "Vzz_1e21_V_per_m2": -3.36, "asymmetry": 0, "Vzz_axis": "along c"}}}, "structure": {"cell": {"a": 7.801, "c": 9.588}, "sites": [["Fr", "1a", 0, 0, 0], ["Fr", "2d", "1/3", "2/3", 0.3379], ["Sn", "2d", "1/3", "2/3", 0.8172], ["Br", "3e", 0.5, 0, 0], ["Br", "6i", 0.1688, 0.8312, 0.6677]], "relaxed_in": "r²SCAN+rVV10", "starting_structure": "a guess, made by putting other elements into another crystal's structure, with its cell estimated from like compounds, by learned potentials and a fit to DFT's volumes"}, "ground_state": {"method": "r²SCAN+rVV10", "program": "dft", "energy_above_hull_meV_per_atom": 10, "magnetic_order": "none"}, "notes_on_the_results": {"notes": ["By Löwdin's projections in the DFT code, Sn's valence shell holds 1.53 s and 1.80 p electrons, of which the p orbital along the axis of Vzz holds 0.63 electrons, and the two across it 0.59 each on average. These counts move charge from anions to cations, so they compare only between sites with like neighbours, and to about 0.03 electron. In our tests an imbalance of under 0.2 electron followed the gradient poorly. In a few test crystals an s electron was worth about +3.6 mm/s of shift, and a p electron −0.4.", "The remaining notes are on the crystal's structure and ground state.", "The ground state's bands, in r²SCAN+rVV10, touch or overlap only slightly, and that functional can close a real gap."]}, "run_times": {"this_property": ["r²SCAN+rVV10 single point with electric field gradients (14 atoms, 448 k-points): 46 s on 4 vCPUs (Intel Xeon).", "r²SCAN+rVV10 single point with electric field gradients on a coarser k-mesh as a check (14 atoms, 243 k-points): 50 s on 4 vCPUs (Intel Xeon).", "r²SCAN+rVV10 single point (14 atoms, 100 k-points): 52 s on 4 vCPUs (Intel Xeon).", "Together these used 9.9 vCPU-minutes."]}}